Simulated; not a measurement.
{"formula": "Rb3Cd4F12", "space_group": "Im-3m", "property": "orbital make-up of the electronic states", "method": {"name": "r²SCAN, with Löwdin's projections of the states", "program": "our DFT code", "known_error": "In our tests on 61 crystals, our DFT code and VASP agreed within 0.05 eV on a centre and 1 point on a share nine times in ten, but another choice of orbitals often changes a share by 10 to 60% of itself, and typically moves a centre by 0.1 eV, or by 0.3 for an early metal's d and 0.7 for a metal's p."}, "notes": ["Our DFT code projects the states on free atoms' orbitals, made orthogonal by Löwdin's method, and our own script averages over energy, so counts and shares are approximate.", "A shell's centre is the mean energy of the middle 80% of its filled states, over all its element's atoms, and its marks are the means around their 10% and 90% points. Its count includes its share of the bonds, so a formally empty shell has one too.", "What a shell has below the lowest energy that is counted, as in the 2s bands of N, O and F, is left out, so its count can be short.", "In our tests against measurement (in arXiv:1505.05245 and arXiv:2007.11150), r²SCAN put the d states of Zn and Cd 1.6 to 3.2 eV too high.", "Energies are from the Fermi level, and states are counted down to −12 eV, or −17 for Rb 4p and Cd 4d. A shell may have gaps between its marks, so its centre is a mean and needn't be a level. Weight in a distant band can pull a mark far out, and the centre too.", "Densities of states are of both spins, and are converged to about 5%, except beside narrow peaks and in dips. Those at the Fermi level are averaged over about 0.1 eV, so beside a steep edge they take in its tail.", "The empty d shell of Rb isn't projected on, though those of Ca, Sr and Ba are. So the other atoms' figures take in part of that weight, and can read up to about a fifth higher than they would beside one of those three.", "The rest of the states lies in shells that aren't named, such as most elements' outer s, or in no orbital, as between the atoms. Most metals' empty p shells aren't projected on, so their neighbours' counts and shares take in part of that weight.", "These states are calculated without spin–orbit coupling, which would split Rb 4p."], "caution": "The crystal's structure or ground state is in some doubt; see the notes after the results.", "values": {"filled_shells": {"Rb 4p": {"electrons_per_atom": 6.0, "centre_eV": -7.57, "lower_mark_eV": -7.7, "upper_mark_eV": -7.3}, "Cd 4d": {"electrons_per_atom": 9.9, "centre_eV": -5.32, "lower_mark_eV": -6.2, "upper_mark_eV": -2.8}, "F 2p": {"electrons_per_atom": 5.8, "centre_eV": -1.84, "lower_mark_eV": -4.4, "upper_mark_eV": -1.1}}, "states_at_the_fermi_level_per_eV_per_atom": 0.31, "mean_states_per_eV_per_atom_in_ranges_from_the_fermi_level": {"−1.5 to 0 eV": 1.0, "−0.3 to 0 eV": 0.32, "0 to 0.3 eV": 0.18, "0 to 1.5 eV": 0.035}, "shares_at_the_fermi_level_percent": {"F 2p": 74, "Cd 4d": 26, "the rest": 1}, "states_at_the_fermi_level_per_eV_per_atom_of_its_element": {"Cd 4d": 0.38, "F 2p": 0.37}}, "structure": {"cell": {"a": 8.726}, "sites": [["Rb", "6b", 0, 0.5, 0.5], ["Cd", "8c", 0.25, 0.25, 0.25], ["F", "24h", 0, 0.2597, 0.2597]], "relaxed_in": "r²SCAN", "starting_structure": "a calculated one from the Alexandria database"}, "ground_state": {"method": "r²SCAN", "program": "our DFT code", "energy_above_hull_meV_per_atom": 10, "magnetic_order": "none"}, "notes_on_the_results": {"notes": ["Within 1.5 eV of the Fermi level the density of states, per eV and atom and averaged over about 0.1 eV, is highest (4.08) at the lower end of that range. Within 1.5 eV of the Fermi level it is lowest (0.000) at the upper end of that range.", "The remaining notes are on the crystal's structure and ground state.", "By the formula's charges, its anions' p bands have holes, which r²SCAN tends to spread too far. A real crystal would probably trap those, on single anions or between two, and so have a gap."]}, "run_times": {"this_property": ["Our DFT code, r²SCAN single point with density of states (19 atoms, 6×6×6 k-mesh, 11×11×11 k-mesh for the density of states): 27 s on 16 vCPUs (Intel Xeon)."]}}